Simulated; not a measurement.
{"formula": "C33H34BLiN2O6", "space_group": "P1", "property": "electric field gradients and quadrupole couplings", "method": {"name": "r²SCAN+rVV10", "program": "dft", "known_error": "In our tests on 74 crystals, 83 quadrupole couplings of various elements lay typically 10% from the measured ones, and within 25% four times in five, though small ones can be far off."}, "notes": ["The gradients are for atoms at rest. Vzz is the tensor's principal value of largest size. A coupling is the size of eQVzz/h, for the isotope's tabulated quadrupole moment Q (Stone, IAEA, INDC(NDS)-0833, 2021). A site's number counts its element's sites in the structure's order.", "Our tests had no ²H, and no ¹⁴N in a molecule. Where water or a CH₃, NH₃ or NH₄ group turns, a measured coupling is an average, and can be far smaller.", "The remaining notes are on the crystal's structure and ground state.", "The gap in r²SCAN+rVV10 is typically 20 to 30% too narrow, by our tests."], "caution": "Some of these results are doubtful; see the notes after them.", "structure": {"cell": {"a": 6.158, "b": 11.182, "c": 11.245, "alpha": 112.15, "beta": 98.56, "gamma": 94.01}, "sites": [["Li", "1a", 0.0008, 0.0046, -0.0051], ["B", "1a", 0.3647, 0.9485, 0.1723], ["C", "1a", 0.0266, 0.0107, 0.5839], ["C", "1a", 0.0194, 0.4308, 0.1713], ["C", "1a", 0.0167, 0.462, 0.7269], ["C", "1a", 0.0407, 0.7928, 0.0859], ["C", "1a", 0.0342, 0.679, 0.9592], ["C", "1a", 0.1112, 0.8578, 0.337], ["C", "1a", 0.1834, 0.7801, 0.2074], ["C", "1a", 0.1962, 0.6421, 0.1983], ["C", "1a", 0.2304, 0.9651, 0.5718], ["C", "1a", 0.2255, 0.3917, 0.1953], ["C", "1a", 0.2106, 0.5498, 0.785], ["C", "1a", 0.2198, 0.6581, 0.9002], ["C", "1a", 0.2715, 0.8898, 0.4499], ["C", "1a", 0.2995, 0.1624, 0.3871], ["C", "1a", 0.3683, 0.3041, 0.8733], ["C", "1a", 0.3858, 0.1046, 0.9117], ["C", "1a", 0.4019, 0.6019, 0.2205], ["C", "1a", 0.4163, 0.4779, 0.2199], ["C", "1a", 0.391, 0.2886, 0.4729], ["C", "1a", 0.4064, 0.0941, 0.2863], ["C", "1a", 0.5918, 0.7043, 0.5969], ["C", "1a", 0.5993, 0.1579, 0.2739], ["C", "1a", 0.5886, 0.348, 0.4606], ["C", "1a", 0.6757, 0.0749, 0.1555], ["C", "1a", 0.6934, 0.1869, 0.839], ["C", "1a", 0.696, 0.2828, 0.3596], ["C", "1a", 0.8644, 0.9773, 0.4725], ["C", "1a", 0.8306, 0.4837, 0.7844], ["C", "1a", 0.8397, 0.5917, 0.8996], ["C", "1a", 0.9054, 0.9, 0.3495], ["C", "1a", 0.9301, 0.8189, 0.7448], ["C", "1a", 0.9581, 0.6615, 0.53], ["C", "1a", 1.0048, 0.5555, 0.1743], ["O", "1a", 0.1462, 0.91, 0.086], ["O", "1a", 0.2008, 0.1041, 0.9418], ["O", "1a", 0.3956, 0.8395, 0.211], ["O", "1a", 0.5513, 0.9601, 0.0984], ["O", "1a", 0.8274, 0.8822, 0.8288], ["O", "1a", 0.8293, 0.108, 0.1112], ["N", "1a", 0.4814, 0.1971, 0.8805], ["N", "1a", 0.8324, 0.7286, 0.6285], ["H", "1a", 0.0083, 0.3775, 0.6368], ["H", "1a", 0.1123, 0.8329, 0.7601], ["H", "1a", 0.1341, 0.6943, 0.5695], ["H", "1a", 0.1457, 0.1194, 0.3994], ["H", "1a", 0.2354, 0.2948, 0.1937], ["H", "1a", 0.2179, 0.3046, 0.9132], ["H", "1a", 0.3584, 0.9893, 0.6579], ["H", "1a", 0.3267, 0.2932, 0.7713], ["H", "1a", 0.307, 0.3423, 0.5508], ["H", "1a", 0.3567, 0.5337, 0.7407], ["H", "1a", 0.3699, 0.7278, 0.9443], ["H", "1a", 0.4311, 0.8563, 0.44], ["H", "1a", 0.4882, 0.0271, 0.9084], ["H", "1a", 0.4756, 0.3966, 0.9297], ["H", "1a", 0.5274, 0.6479, 0.6482], ["H", "1a", 0.5499, 0.6696, 0.2396], ["H", "1a", 0.5381, 0.6508, 0.4918], ["H", "1a", 0.5777, 0.4488, 0.2391], ["H", "1a", 0.5255, 0.7968, 0.6279], ["H", "1a", 0.6564, 0.4455, 0.5301], ["H", "1a", 0.6738, 0.181, 0.7383], ["H", "1a", 0.7055, 0.0131, 0.4791], ["H", "1a", 0.8128, 0.2724, 0.9021], ["H", "1a", 0.6785, 0.4162, 0.7389], ["H", "1a", 0.6939, 0.6092, 0.9443], ["H", "1a", 0.7565, 0.0999, 0.8437], ["H", "1a", 0.774, 0.8759, 0.2655], ["H", "1a", 0.8489, 0.3266, 0.3466], ["H", "1a", 0.843, 0.5853, 0.1572], ["H", "1a", 0.8706, 0.3625, 0.1497], ["H", "1a", 0.9275, 0.5562, 0.5016], ["H", "1a", 0.8699, 0.805, 0.0988], ["H", "1a", 0.9143, 0.6837, 0.4435], ["H", "1a", 0.996, 0.0707, 0.6795]], "relaxed_in": "r²SCAN+rVV10", "starting_structure": "a measured one from the Crystallography Open Database"}, "values": {"sites": {"Li": {"Vzz_1e21_V_per_m2": -0.065, "asymmetry": 0.83, "isotope": "7Li", "quadrupole_coupling_size_MHz": 0.063, "highest_NQR_line_MHz": 0.035}, "B": {"Vzz_1e21_V_per_m2": -1.36, "asymmetry": 0.34, "Vzz_axis": "towards a neighbouring C", "isotope": "11B", "quadrupole_coupling_size_MHz": 1.34, "highest_NQR_line_MHz": 0.683}, "C1": {"Vzz_1e21_V_per_m2": 2.88, "asymmetry": 0.17}, "C2": {"Vzz_1e21_V_per_m2": 3.0, "asymmetry": 0.13}, "C3": {"Vzz_1e21_V_per_m2": 2.75, "asymmetry": 0.19}, "C4": {"Vzz_1e21_V_per_m2": 3.34, "asymmetry": 0.32}, "C5": {"Vzz_1e21_V_per_m2": 2.9, "asymmetry": 0.23}, "C6": {"Vzz_1e21_V_per_m2": 2.77, "asymmetry": 0.43}, "C7": {"Vzz_1e21_V_per_m2": 2.64, "asymmetry": 0.2}, "C8": {"Vzz_1e21_V_per_m2": 2.66, "asymmetry": 0.45}, "C9": {"Vzz_1e21_V_per_m2": 2.8, "asymmetry": 0.26}, "C10": {"Vzz_1e21_V_per_m2": 3.16, "asymmetry": 0.02}, "C11": {"Vzz_1e21_V_per_m2": 2.79, "asymmetry": 0.26}, "C12": {"Vzz_1e21_V_per_m2": 3.01, "asymmetry": 0.01}, "C13": {"Vzz_1e21_V_per_m2": 2.98, "asymmetry": 0.07}, "C14": {"Vzz_1e21_V_per_m2": 3.24, "asymmetry": 0.09}, "C15": {"Vzz_1e21_V_per_m2": 3.12, "asymmetry": 0.25}, "C16": {"Vzz_1e21_V_per_m2": 3.53, "asymmetry": 0.6}, "C17": {"Vzz_1e21_V_per_m2": 2.84, "asymmetry": 0.09}, "C18": {"Vzz_1e21_V_per_m2": 2.95, "asymmetry": 0.18}, "C19": {"Vzz_1e21_V_per_m2": 3.04, "asymmetry": 0.28}, "C20": {"Vzz_1e21_V_per_m2": 4.64, "asymmetry": 0.5}, "C21": {"Vzz_1e21_V_per_m2": 3.09, "asymmetry": 0.13}, "C22": {"Vzz_1e21_V_per_m2": 2.48, "asymmetry": 0.63}, "C23": {"Vzz_1e21_V_per_m2": 2.76, "asymmetry": 0.15}, "C24": {"Vzz_1e21_V_per_m2": 3.81, "asymmetry": 0.76}, "C25": {"Vzz_1e21_V_per_m2": 3.15, "asymmetry": 0.2}, "C26": {"Vzz_1e21_V_per_m2": 3.07, "asymmetry": 0.14}, "C27": {"Vzz_1e21_V_per_m2": 3.03, "asymmetry": 0.1}, "C28": {"Vzz_1e21_V_per_m2": 2.87, "asymmetry": 0.2}, "C29": {"Vzz_1e21_V_per_m2": 2.78, "asymmetry": 0.23}, "C30": {"Vzz_1e21_V_per_m2": 3.01, "asymmetry": 0.11}, "C31": {"Vzz_1e21_V_per_m2": 3.36, "asymmetry": 0.5}, "C32": {"Vzz_1e21_V_per_m2": 3.2, "asymmetry": 0.05}, "C33": {"Vzz_1e21_V_per_m2": 2.59, "asymmetry": 0.23}, "O1": {"Vzz_1e21_V_per_m2": 16.5, "asymmetry": 0.65, "isotope": "17O", "quadrupole_coupling_size_MHz": 10.2, "highest_NQR_line_MHz": 2.87}, "O2": {"Vzz_1e21_V_per_m2": -13.9, "asymmetry": 0.42, "isotope": "17O", "quadrupole_coupling_size_MHz": 8.61, "highest_NQR_line_MHz": 2.5}, "O3": {"Vzz_1e21_V_per_m2": 16.2, "asymmetry": 0.65, "isotope": "17O", "quadrupole_coupling_size_MHz": 10.0, "highest_NQR_line_MHz": 2.81}, "O4": {"Vzz_1e21_V_per_m2": 11.4, "asymmetry": 0.18, "isotope": "17O", "quadrupole_coupling_size_MHz": 7.05, "highest_NQR_line_MHz": 2.1}, "O5": {"Vzz_1e21_V_per_m2": -13.6, "asymmetry": 0.42, "isotope": "17O", "quadrupole_coupling_size_MHz": 8.41, "highest_NQR_line_MHz": 2.44}, "O6": {"Vzz_1e21_V_per_m2": -14.0, "asymmetry": 0.27, "isotope": "17O", "quadrupole_coupling_size_MHz": 8.68, "highest_NQR_line_MHz": 2.57}, "N1": {"Vzz_1e21_V_per_m2": -7.7, "asymmetry": 0.1, "isotope": "14N", "quadrupole_coupling_size_MHz": 3.81, "highest_NQR_line_MHz": 2.95}, "N2": {"Vzz_1e21_V_per_m2": -8.13, "asymmetry": 0.15, "isotope": "14N", "quadrupole_coupling_size_MHz": 4.02, "highest_NQR_line_MHz": 3.17}, "H1": {"Vzz_1e21_V_per_m2": 2.87, "asymmetry": 0.07, "isotope": "2H", "quadrupole_coupling_size_MHz": 0.199, "highest_NQR_line_MHz": 0.152}, "H2": {"Vzz_1e21_V_per_m2": 2.57, "asymmetry": 0.08, "isotope": "2H", "quadrupole_coupling_size_MHz": 0.177, "highest_NQR_line_MHz": 0.137}, "H3": {"Vzz_1e21_V_per_m2": 2.82, "asymmetry": 0.09, "isotope": "2H", "quadrupole_coupling_size_MHz": 0.195, "highest_NQR_line_MHz": 0.15}, "H4": {"Vzz_1e21_V_per_m2": 2.85, "asymmetry": 0.05, "isotope": "2H", "quadrupole_coupling_size_MHz": 0.197, "highest_NQR_line_MHz": 0.151}, "H5": {"Vzz_1e21_V_per_m2": 2.86, "asymmetry": 0.06, "isotope": "2H", "quadrupole_coupling_size_MHz": 0.198, "highest_NQR_line_MHz": 0.151}, "H6": {"Vzz_1e21_V_per_m2": 2.78, "asymmetry": 0.05, "isotope": "2H", "quadrupole_coupling_size_MHz": 0.192, "highest_NQR_line_MHz": 0.146}, "H7": {"Vzz_1e21_V_per_m2": 2.91, "asymmetry": 0.06, "isotope": "2H", "quadrupole_coupling_size_MHz": 0.201, "highest_NQR_line_MHz": 0.154}, "H8": {"Vzz_1e21_V_per_m2": 2.73, "asymmetry": 0.06, "isotope": "2H", "quadrupole_coupling_size_MHz": 0.188, "highest_NQR_line_MHz": 0.144}, "H9": {"Vzz_1e21_V_per_m2": 2.92, "asymmetry": 0.06, "isotope": "2H", "quadrupole_coupling_size_MHz": 0.202, "highest_NQR_line_MHz": 0.154}, "H10": {"Vzz_1e21_V_per_m2": 2.9, "asymmetry": 0.06, "isotope": "2H", "quadrupole_coupling_size_MHz": 0.2, "highest_NQR_line_MHz": 0.153}, "H11": {"Vzz_1e21_V_per_m2": 2.8, "asymmetry": 0.07, "isotope": "2H", "quadrupole_coupling_size_MHz": 0.194, "highest_NQR_line_MHz": 0.148}, "H12": {"Vzz_1e21_V_per_m2": 2.88, "asymmetry": 0.06, "isotope": "2H", "quadrupole_coupling_size_MHz": 0.199, "highest_NQR_line_MHz": 0.152}, "H13": {"Vzz_1e21_V_per_m2": 2.47, "asymmetry": 0.07, "isotope": "2H", "quadrupole_coupling_size_MHz": 0.171, "highest_NQR_line_MHz": 0.131}, "H14": {"Vzz_1e21_V_per_m2": 2.75, "asymmetry": 0.07, "isotope": "2H", "quadrupole_coupling_size_MHz": 0.19, "highest_NQR_line_MHz": 0.146}, "H15": {"Vzz_1e21_V_per_m2": 2.76, "asymmetry": 0.07, "isotope": "2H", "quadrupole_coupling_size_MHz": 0.191, "highest_NQR_line_MHz": 0.146}, "H16": {"Vzz_1e21_V_per_m2": 2.89, "asymmetry": 0.05, "isotope": "2H", "quadrupole_coupling_size_MHz": 0.199, "highest_NQR_line_MHz": 0.152}, "H17": {"Vzz_1e21_V_per_m2": 2.72, "asymmetry": 0.08, "isotope": "2H", "quadrupole_coupling_size_MHz": 0.188, "highest_NQR_line_MHz": 0.145}, "H18": {"Vzz_1e21_V_per_m2": 2.9, "asymmetry": 0.05, "isotope": "2H", "quadrupole_coupling_size_MHz": 0.2, "highest_NQR_line_MHz": 0.153}, "H19": {"Vzz_1e21_V_per_m2": 2.78, "asymmetry": 0.08, "isotope": "2H", "quadrupole_coupling_size_MHz": 0.192, "highest_NQR_line_MHz": 0.148}, "H20": {"Vzz_1e21_V_per_m2": 2.94, "asymmetry": 0.07, "isotope": "2H", "quadrupole_coupling_size_MHz": 0.203, "highest_NQR_line_MHz": 0.156}, "H21": {"Vzz_1e21_V_per_m2": 2.68, "asymmetry": 0.07, "isotope": "2H", "quadrupole_coupling_size_MHz": 0.185, "highest_NQR_line_MHz": 0.142}, "H22": {"Vzz_1e21_V_per_m2": 2.85, "asymmetry": 0.05, "isotope": "2H", "quadrupole_coupling_size_MHz": 0.197, "highest_NQR_line_MHz": 0.15}, "H23": {"Vzz_1e21_V_per_m2": 2.71, "asymmetry": 0.08, "isotope": "2H", "quadrupole_coupling_size_MHz": 0.187, "highest_NQR_line_MHz": 0.144}, "H24": {"Vzz_1e21_V_per_m2": 2.89, "asymmetry": 0.05, "isotope": "2H", "quadrupole_coupling_size_MHz": 0.2, "highest_NQR_line_MHz": 0.153}, "H25": {"Vzz_1e21_V_per_m2": 2.84, "asymmetry": 0.07, "isotope": "2H", "quadrupole_coupling_size_MHz": 0.196, "highest_NQR_line_MHz": 0.15}, "H26": {"Vzz_1e21_V_per_m2": 2.7, "asymmetry": 0.08, "isotope": "2H", "quadrupole_coupling_size_MHz": 0.187, "highest_NQR_line_MHz": 0.144}, "H27": {"Vzz_1e21_V_per_m2": 2.82, "asymmetry": 0.07, "isotope": "2H", "quadrupole_coupling_size_MHz": 0.195, "highest_NQR_line_MHz": 0.149}, "H28": {"Vzz_1e21_V_per_m2": 2.84, "asymmetry": 0.05, "isotope": "2H", "quadrupole_coupling_size_MHz": 0.197, "highest_NQR_line_MHz": 0.15}, "H29": {"Vzz_1e21_V_per_m2": 2.88, "asymmetry": 0.07, "isotope": "2H", "quadrupole_coupling_size_MHz": 0.199, "highest_NQR_line_MHz": 0.153}, "H30": {"Vzz_1e21_V_per_m2": 2.85, "asymmetry": 0.04, "isotope": "2H", "quadrupole_coupling_size_MHz": 0.197, "highest_NQR_line_MHz": 0.15}, "H31": {"Vzz_1e21_V_per_m2": 2.77, "asymmetry": 0.07, "isotope": "2H", "quadrupole_coupling_size_MHz": 0.191, "highest_NQR_line_MHz": 0.147}, "H32": {"Vzz_1e21_V_per_m2": 2.62, "asymmetry": 0.05, "isotope": "2H", "quadrupole_coupling_size_MHz": 0.181, "highest_NQR_line_MHz": 0.138}, "H33": {"Vzz_1e21_V_per_m2": 2.7, "asymmetry": 0.07, "isotope": "2H", "quadrupole_coupling_size_MHz": 0.187, "highest_NQR_line_MHz": 0.143}, "H34": {"Vzz_1e21_V_per_m2": 2.89, "asymmetry": 0.06, "isotope": "2H", "quadrupole_coupling_size_MHz": 0.2, "highest_NQR_line_MHz": 0.153}}}, "ground_state": {"method": "r²SCAN+rVV10", "program": "dft", "energy_above_hull_meV_per_atom": 174, "magnetic_order": "none"}, "notes_on_the_results": {"notes": ["By Löwdin's projections, B's p orbital along the axis of Vzz holds 0.72 electrons, and the two across it 0.55 each on average. These counts move charge from anions to cations, so they compare only between sites with like neighbours, and to about 0.03 electron. In our tests an imbalance of under 0.2 electron followed the gradient poorly.", "Where the asymmetry is near 1, Vzz's sign and axis say little."]}, "run_times": {"this_property": ["r²SCAN+rVV10 single point with electric field gradients (77 atoms, 60 k-points): 48 s on 16 vCPUs (AMD EPYC).", "r²SCAN+rVV10 single point (77 atoms, 60 k-points): 88 s on 16 vCPUs (AMD EPYC).", "Together these used 36 vCPU-minutes."]}}